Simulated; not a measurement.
{"formula": "Pr4Si3S12", "space_group": "R3c", "property": "piezoelectric response", "method": {"name": "r²SCAN, from the Berry phases and stresses of strained cells, the Born charges and the vibrations at Γ, at 0 K", "program": "our DFT code", "known_error": "In our tests of r²SCAN on three crystals like wurtzite, d₃₃ was 2 to 20% from the measured one, and a soft crystal's coefficients, or those whose electrons' and atoms' parts largely cancel, can be much further off; none of those tests used our PAW files with 4f in the core."}, "notes": ["The coefficients are the independent ones of one domain, in Voigt's notation, with x along a and y in the plane of a and b. e is for a held strain, and d for a free crystal. Both change sign in the inverted crystal.", "The remaining notes are on the crystal's structure and ground state.", "A real form can lie above another if it is made at high pressure or temperature. DFT can also misrank two forms, as r²SCAN puts rutile above anatase, and hcp Co above bcc.", "Pr is calculated as trivalent, with its 4f electrons held in the core, so their moment and levels are left out. Its PAW file is pslibrary's, regenerated with an added f projector that was set by agreement with VASP.", "The gap in r²SCAN is usually too narrow, but the 4f levels that are left out, above all Pr's and Tb's, can really lie inside a wide gap, and make the real one narrower still."], "caution": "Some of these results are doubtful; see the notes after them.", "structure": {"cell": {"a": 19.301, "c": 8.021}, "sites": [["Pr", "6a", 0, 0, 0], ["Pr", "18b", 0.0034, 0.232, 0.2079], ["Si", "18b", 0.1476, 0.4673, 0.3237], ["S", "18b", 0.0002, 0.2674, 0.8486], ["S", "18b", 0.0832, 0.2015, 0.5077], ["S", "18b", 0.1257, 0.0602, 0.7498], ["S", "18b", 0.1537, 0.3813, 0.1702]], "relaxed_in": "r²SCAN", "starting_structure": "a calculated one from the Materials Project"}, "values": {"largest_longitudinal_e_C_per_m2": 1.52, "largest_longitudinal_d_pC_per_N": null, "largest_shear_d_pC_per_N": null, "size_of_hydrostatic_d_pC_per_N": 0.3, "largest_longitudinal_g_mV_m_per_N": 161, "largest_thickness_coupling_k2_percent": null, "largest_shear_thickness_coupling_k2_percent": null, "largest_clamped_film_e31f_C_per_m2": null, "largest_harvesting_figure_GPa": null, "e_C_per_m2": {"e15": -0.63, "e22": -1.38, "e31": 0.14, "e33": -0.29}, "d_pC_per_N": null, "elastic_constants_GPa": {"C11": 80.5, "C12": 52.0, "C13": 39.4, "C33": 108, "C44": 24.6, "C14": 4.9}}, "ground_state": {"method": "r²SCAN", "program": "our DFT code", "energy_above_hull_meV_per_atom": 14, "magnetic_order_without_4f_moments": "none"}, "notes_on_the_results": {"notes": ["Strain coefficients, for a free crystal, as calculated but too unsure to count: d₁₅ = −48.2, d₂₂ = −56.9, d₃₁ = 2.4 and d₃₃ = −4.4 pC/N.", "The longitudinal e is largest in size along (x, y, z) = (0.00, 0.97, 0.24), at −1.52 C/m². Of that, +0.12 comes from the electrons with the atoms held, and −1.64 from the atoms' shifts, to which the vibration at 22 cm⁻¹ (74% Pr and 23% S, by kinetic energy) gives −1.05.", "The coupling k² of a plate's longitudinal thickness vibration is too unsure to count as a result, since a strain or a vibration is so soft that a small error in its stiffness would change it by more than a quarter. A shear thickness vibration's k² is too unsure to count as a result, since a small error in the forces would change it by more than a quarter.", "A clamped film's transverse coefficient e₃₁,f is too unsure to count as a result, since a small error in the forces would change it by more than a quarter.", "The strain coefficients d are too unsure to count one by one, since together they would change by more than a quarter with C₁₁, C₂₂, … C₆₆ each 1 GPa stiffer and the vibrations stiffer by their likely error. Most of that change comes from the vibrations, the lowest of which is at 22 cm⁻¹. So stiffened, the largest longitudinal d would be 35.4 pC/N and the largest shear coefficient would be 70.0 pC/N. A plate's largest voltage coefficient g is less sensitive, and is 161 mV m/N in size, with the field along (x, y, z) = (0.00, 0.92, 0.39). The hydrostatic coefficient, which is the polarisation that an equal pressure on all sides gives, is less sensitive, and is 0.3 pC/N in size. For a field along the polar axis, in whichever sense gives the larger result, the least of the three principal strain coefficients is −2.4 pC/N.", "Those oversensitive figures came out as follows: the longitudinal k² 12.1%, the shear k² 44.5%, e₃₁,f 2.52 C/m², e₃₁,f²/ε 24.1 GPa, the largest longitudinal d 62.5 pC/N and the largest shear coefficient 123.6 pC/N.", "The remaining notes are on the crystal's structure and ground state.", "The crystal lies 14 meV per atom above another structure of this formula, one built by analogy with a form of Gd₄Si₃S₁₂, in space group P2_1/c."]}, "run_times": {"this_property": ["Our DFT code, r²SCAN DFPT Γ-point phonons, permittivity and Born charges with their ground state (38 atoms, 28 k-points, 192-point k-mesh for the field's response in a reduced basis): 72 min on 32 vCPUs (Intel Xeon).", "Our DFT code, r²SCAN single point with Berry-phase polarisation (38 atoms, 3×3×3 k-mesh): 57 s on 4 vCPUs (Intel Xeon).", "Our DFT code, r²SCAN single point with Berry-phase polarisation, 4 runs (38 atoms, 3×3×3 k-mesh): 30 to 53 s each on 16 vCPUs (Intel Xeon), summing to 2.5 min.", "Together these used 39 vCPU-hours."]}}